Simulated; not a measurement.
{"material": "amorphous Ta₈₄Sc₁₀Mg₆ oxide", "family": "amorphous high-κ oxides", "design": {"base": "Ta", "second": "Sc", "second_percent": 10, "third": "Mg", "third_percent": 6, "fourth": null, "fourth_percent": 0, "nitrogen": 0}, "nominal_atomic_percent": {"Mg": 1.81, "O": 69.79, "Sc": 3.02, "Ta": 25.38}, "method": "One cell of this glass, which learned potentials quenched from the melt and DFT then relaxed. One cell's values scatter about the glass's. Springs kept the hot anions from pairing. So fast a quench leaves more disorder than a real glass has, and the composition may really crystallise or unmix. VASP then calculated the cells in r²SCAN+rVV10 at one k-point, without spin. A cell counts as relaxed if no force is over 0.15 eV/Å. A learned potential proposes how the ions follow a strain or a field, and directions in which it slides are pinned. That can leave one cell's modulus a fifth too high. The moduli are Voigt's averages, an upper bound. Neighbours are counted within 1.32 times the cation's usual distance to its three nearest anions, and their means are over the cations. The mean bond length averages each kind of bond's median. The formation energy is from the elements' crystals and molecules, whose runs had their own cutoff and k-meshes, with no correction. The electrons' responses are plain r²SCAN's. The spectrum is of independent electrons on a finer mesh, with the empty bands raised by HSE06's shift. Tauc's line is fitted where α is 30,000 to 200,000 per cm, and no gap is given where it ends well below the cells' lowest transitions. The index is at 633 nm, from ε∞ in a finite field, with that spectrum's dispersion.", "check_against_measurements": {"summary": "Against measurements on dense films and bulk glasses of oxides and oxynitrides, this method's mean error, and its root-mean-square error in a change, were: density 1% low and 5% (45 cases); Young's modulus 18% low and 21% (29 cases); index 1% high and 3% (34 cases); dielectric constant κ 3% low and 37% (76 cases); Tauc gap 13% low and 23% (31 cases, and 1 with no value). Over amorphous materials of all sorts, they were 1% high and 2% for 50 bond lengths, and 1% high and 13% for 53 coordination numbers. No formation energy or thermal conductivity was compared.", "properties": {"density": {"bar": "met", "least_change_taken_as_resolved": "12%"}, "Young's modulus": {"bar": "missed, with an error in a change of 21% (23% among films), against a bar of 11% and 64% for predicting no change", "least_change_taken_as_resolved": "26%"}, "refractive index": {"bar": "missed, with an error in a change of 4.1% among films, against a bar of 3.5% and 19% for predicting no change", "least_change_taken_as_resolved": "7%"}, "dielectric constant κ": {"bar": "missed, with an error in a change of 37% (45% among films), against a bar of 15% and 90% for predicting no change", "least_change_taken_as_resolved": "57%"}, "Tauc gap": {"bar": "missed, with an error in a change of 23%, against a bar of 9% and 39% for predicting no change", "least_change_taken_as_resolved": "26%"}, "mean bond length": {"bar": "missed, with an error in a change of 2.7% among films, against a bar of 2% and 22% for predicting no change", "least_change_taken_as_resolved": "4%"}, "mean coordination number": {"bar": "missed, with an error in a change of 13% (15% among films), against a bar of 10% and 69% for predicting no change", "least_change_taken_as_resolved": "17%"}}}, "atoms_in_the_cell": {"Mg": 2, "O": 69, "Sc": 3, "Ta": 25}, "density_g_per_cm3": 7.438, "youngs_modulus_gpa": 125.392, "mean_coordination": 5.867, "mean_bond_length_angstrom": 1.997, "formation_energy_ev_per_atom": -3.107, "bulk_modulus_gpa": 94.794, "shear_modulus_gpa": 48.999, "failures": [], "structure_from_the_learned_potential": {"cubic_cell_side_angstrom": 11.068, "positions_angstrom": {"Mg": [[8.603, 8.594, 0.772], [3.519, 8.033, 2.183]], "O": [[1.022, 10.894, 10.389], [1.6, 4.096, 6.692], [10.169, 9.674, 1.114], [6.434, 2.711, 9.751], [4.198, 4.222, 7.77], [10.212, 5.045, 3.326], [6.337, 1.535, 4.46], [8.282, 2.123, 2.057], [3.635, 6.126, 1.753], [7.498, 8.987, 10.296], [0.151, 9.465, 6.758], [3.285, 2.878, 0.97], [2.478, 6.436, 7.872], [5.339, 10.428, 5.533], [4.597, 4.409, 10.603], [10.147, 3.671, 6.0], [7.408, 9.741, 7.099], [7.239, 6.468, 9.166], [2.031, 4.324, 9.972], [2.72, 8.953, 6.108], [0.902, 1.173, 5.698], [5.197, 7.368, 6.718], [7.192, 9.587, 1.839], [9.266, 11.05, 6.152], [10.324, 1.807, 4.078], [0.338, 2.349, 10.771], [9.039, 5.502, 7.036], [2.515, 2.981, 4.267], [8.126, 3.576, 4.035], [4.244, 7.835, 4.111], [2.096, 8.998, 1.084], [8.195, 2.08, 6.081], [9.017, 8.156, 5.703], [0.532, 6.726, 5.74], [8.775, 1.49, 10.609], [0.431, 7.388, 2.144], [7.78, 10.328, 4.292], [2.841, 9.419, 9.08], [6.809, 7.669, 4.208], [6.149, 0.263, 10.571], [6.814, 3.736, 7.397], [4.237, 6.861, 9.594], [4.114, 1.973, 9.295], [5.471, 9.173, 8.78], [8.915, 7.471, 2.466], [10.576, 1.711, 8.036], [9.582, 7.809, 8.405], [6.377, 0.855, 7.689], [10.616, 9.129, 3.989], [4.482, 9.954, 2.786], [9.209, 4.194, 1.172], [2.003, 8.918, 3.742], [3.8, 0.423, 0.298], [4.719, 8.927, 0.433], [10.978, 5.501, 8.613], [8.765, 4.222, 9.635], [4.042, 5.206, 5.162], [6.272, 6.396, 0.863], [0.627, 5.107, 0.935], [5.499, 4.16, 3.015], [2.866, 0.363, 4.364], [5.585, 1.272, 1.845], [0.62, 2.86, 2.377], [9.431, 6.722, 11.026], [6.375, 3.358, 0.939], [6.819, 5.34, 5.308], [4.409, 2.272, 6.338], [9.046, 10.486, 8.84], [1.016, 0.157, 2.544]], "Sc": [[10.457, 0.797, 9.801], [3.704, 8.117, 7.914], [5.946, 7.61, 10.271]], "Ta": [[1.309, 1.503, 3.847], [3.834, 9.862, 4.612], [3.334, 5.287, 9.066], [0.043, 5.216, 6.851], [9.352, 9.299, 7.318], [5.377, 6.664, 5.096], [7.166, 0.285, 5.766], [8.391, 8.548, 3.99], [4.843, 2.155, 11.052], [1.457, 3.459, 0.544], [8.078, 3.105, 10.952], [0.948, 8.528, 5.345], [9.719, 3.244, 2.885], [10.263, 6.105, 1.692], [5.635, 10.357, 1.302], [9.01, 6.123, 9.217], [3.261, 3.691, 5.835], [10.205, 1.646, 6.262], [5.45, 2.527, 8.012], [8.026, 4.155, 6.047], [6.898, 10.289, 9.07], [2.629, 10.147, 10.722], [0.497, 9.388, 2.227], [5.055, 5.109, 1.284], [6.595, 2.599, 2.951]]}}, "structure_relaxed_by_dft": {"cubic_cell_side_angstrom": 10.906, "positions_angstrom": {"Mg": [[8.5, 8.488, 0.402], [2.621, 7.224, 2.535]], "O": [[1.412, 10.487, 0.077], [1.651, 3.959, 6.607], [10.078, 9.543, 0.676], [6.422, 2.599, 9.653], [4.202, 4.29, 7.653], [10.146, 5.029, 3.251], [6.204, 1.6, 4.531], [8.221, 2.082, 2.03], [3.096, 5.457, 1.859], [7.077, 8.648, 9.887], [0.178, 9.442, 6.625], [3.585, 2.992, 0.877], [2.145, 6.318, 7.61], [5.224, 10.22, 5.5], [4.693, 5.046, 10.317], [10.103, 3.657, 6.104], [7.282, 9.521, 7.123], [7.008, 6.177, 9.041], [2.159, 4.315, 9.809], [2.46, 8.895, 5.825], [0.97, 1.15, 5.677], [4.924, 7.432, 6.729], [7.339, 9.383, 1.82], [9.064, 0.043, 6.199], [10.205, 1.881, 4.113], [0.804, 2.153, 10.624], [8.961, 5.541, 6.888], [2.542, 3.006, 4.103], [8.019, 3.591, 3.982], [4.06, 7.618, 3.994], [2.367, 8.452, 0.965], [8.129, 2.124, 6.065], [9.252, 8.246, 5.364], [0.5, 6.688, 5.481], [9.013, 1.464, 10.555], [0.478, 7.319, 1.991], [7.657, 10.334, 4.204], [2.067, 9.252, 8.858], [6.782, 7.738, 4.333], [6.287, 0.238, 10.457], [6.795, 3.757, 7.395], [3.805, 7.207, 9.386], [4.074, 2.001, 9.215], [4.615, 9.628, 8.71], [8.716, 7.306, 2.29], [10.585, 1.491, 8.108], [9.46, 7.604, 8.209], [6.274, 0.868, 7.609], [10.303, 9.215, 3.444], [4.607, 9.746, 2.797], [8.984, 4.218, 1.178], [1.807, 8.829, 3.516], [3.926, 0.225, 0.279], [4.823, 8.764, 0.295], [10.823, 5.344, 8.59], [8.729, 4.049, 9.473], [3.969, 5.249, 5.102], [5.847, 6.339, 1.32], [0.506, 4.979, 0.714], [5.311, 3.975, 3.111], [2.883, 0.392, 4.174], [5.644, 1.133, 1.887], [0.667, 2.874, 2.313], [9.244, 6.643, 10.748], [6.243, 3.302, 0.95], [6.655, 5.3, 5.314], [4.383, 2.247, 6.271], [9.303, 10.193, 8.896], [0.91, 0.238, 2.503]], "Sc": [[10.64, 0.461, 9.953], [3.148, 8.2, 7.598], [5.658, 7.013, 10.299]], "Ta": [[1.316, 1.512, 3.816], [3.726, 9.673, 4.522], [3.28, 5.401, 8.888], [0.248, 5.269, 6.826], [9.291, 9.228, 7.324], [5.317, 6.716, 5.12], [7.062, 0.333, 5.736], [8.31, 8.596, 3.68], [4.964, 1.869, 10.9], [1.62, 3.471, 0.585], [8.064, 2.966, 10.817], [0.483, 8.521, 5.002], [9.641, 3.234, 2.853], [10.077, 6.053, 1.577], [5.679, 10.087, 1.359], [8.824, 5.943, 8.974], [3.268, 3.671, 5.692], [10.159, 1.663, 6.365], [5.369, 2.609, 7.908], [7.966, 4.148, 5.981], [6.389, 10.042, 8.837], [3.013, 9.532, 10.427], [0.708, 9.412, 1.707], [4.769, 4.848, 1.398], [6.537, 2.55, 2.974]]}}, "run_times": ["melt and quench on the learned potential PET-MAD-S 1.6 (with VASP's single points, to correct its pressure), 6 runs (97 to 99 atoms): 4,675 to 6,058 s each on 4 vCPUs (Intel Xeon).", "r²SCAN+rVV10 relaxation in VASP, 6 runs (97 to 99 atoms): 393 to 3,714 s each on 16 vCPUs (AMD EPYC, Intel Xeon).", "r²SCAN response to a field in VASP, 4 runs (97 to 99 atoms): 1,212 to 2,740 s each on 16 vCPUs (AMD EPYC, Intel Xeon).", "r²SCAN+rVV10 force constants in VASP, 4 runs (97 to 99 atoms): 459 to 1,140 s each on 16 vCPUs (AMD EPYC).", "r²SCAN+rVV10 elastic constants in VASP, 6 runs (97 to 99 atoms): 741 to 1,025 s each on 16 vCPUs (AMD EPYC).", "HSE06 levels in VASP, 4 runs (97 to 99 atoms): 146 to 373 s each on 16 vCPUs (AMD EPYC, Intel Xeon).", "r²SCAN optical spectrum in VASP, 4 runs (97 to 99 atoms): 588 to 703 s each on 16 vCPUs (AMD EPYC, Intel Xeon).", "r²SCAN response to a field in VASP (again, by damped steps, as the Born charges had missed their sum rule) (97 atoms): 2,419 s on 16 vCPUs (AMD EPYC)."]}